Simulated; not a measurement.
{"film": "amorphous AlN", "guest": "Sn", "charge": "+1", "method": "Plane-wave PAW DFT in our DFT code, at Γ, in fixed periodic cells with one added atom of the guest. Many starts were proposed by a learned potential, and r²SCAN found every structure here, with a cutoff of 330 eV, coarse grids and a held total spin. Energies are single points at those structures, with a free spin and the program's search for lower electronic states, in r²SCAN, r²SCAN+rVV10 and PBEsol at 570 eV, and in HSE06 and DD-PBE0 at 510 eV. (The cutoffs are smooth, and the program's warnings quote their upper ends, 10% higher.) Another method may prefer another site, spin or path than r²SCAN's. DD-PBE0 is PBE0 with 1/ε∞ of exact exchange, here 0.23. A full shell with a wide gap was tested for a magnetic state only in r²SCAN. There is no spin–orbit coupling, and no thermal or zero-point term. A cell's highest filled and lowest empty Kohn–Sham levels are given where they lie at the guest, shifted for its images, which can put them outside the gap.", "cells": "The film is modelled by 6 periodic cells, with no surface, which were chosen from 12 for a low energy and a wide gap. First the learned potential PET-MAD-S 1.6 quenched them from the melt at a median rate of about 100 K/ps, with springs to keep hot anions from pairing. r²SCAN, in an earlier build of our DFT code, then aged each by keeping whichever of over 100 local disturbances lowered it, and r²SCAN+rVV10 relaxed it to zero stress. This record uses 3 of them.", "check_against_measurements": "This film and charge haven't been checked. In the method's main check, which it missed, singly charged ions' barriers in SiO₂ and As₂Se₃ were about a quarter too low. Six looser comparisons were from 56% too low to 31% too high, and four disputed or doubtful measurements were missed by factors of 2 to 9.", "known_errors": "Cells' barriers scatter by a median 21% of their mean. A missed chain leaves a barrier too high, and a missed site too low. Searched twice as hard from another seed, 11 barriers under 2.8 eV moved by a mean of 7% (37% at worst). Higher ones are usually too high: 11 moved by a mean of 12% (39% at worst), mostly downwards. The RPA, at r²SCAN's structures, differed from 113 full shells' barriers by a mean of 4%, and VASP's r²SCAN from 14 barriers by 1%. In cells four times as large, 9 barriers at charge +1 moved by a mean of 1.4%, and 3 other saddles weren't found again. Real films have rarer and deeper traps, and other defects, than a few small cells do.", "film_alone": {"atoms_in_a_cell": {"Al": 54, "N": 54}, "density_g_per_cm3": 3.11, "r²SCAN_permittivity_at_Γ_as_a_median_of_three_cells": {"static": 9.71, "optical": 4.26}, "gap_at_Γ_eV": {"r²SCAN": 2.81, "r²SCAN+rVV10": 2.77, "PBEsol": 2.27, "HSE06": 3.54, "DD-PBE0": 4.12}}, "definitions": "A cell's barrier is the highest top on the lowest chain of hops found that takes the guest from its lowest site to a site at least 10 Å away, and counts from the lowest site. The search, in r²SCAN, pulled the guest from the low sites in many directions, ran elastic bands between some of them, converged the saddles that mattered, and relaxed to both sides of each. The other methods were run only at the first site and r²SCAN's one or two highest tops, so they can miss their own highest. It's that atom's own barrier, with no field and no other defect. The charge is the whole cell's, and the barrier has no correction for its images. The film's strain energy is that of its atoms as they stand, with the guest taken away, over the untouched film. Its lasting change compares the last site with the first, each emptied and relaxed. Two of the film's atoms count as bonded up to 0.33 Å over their covalent radii's sum, unless both are Si, Ge, B or P and they share two or more N, O or C neighbours. A bond is listed as broken or made only if their distance also changes by over 0.5 Å, and a metal's contacts with metals, Si or Ge aren't listed.", "this_charge's_mean_energy_over_the_stablest_at_mid-gap_eV": {"r²SCAN": 0.0, "HSE06": 0.0}, "mean_barrier_eV": {"r²SCAN": 4.6, "r²SCAN+rVV10": 4.6, "PBEsol": 4.32, "HSE06": 4.57, "DD-PBE0": 4.57}, "methods_spread_percent_of_r²SCAN's": 6, "methods_agree_on_the_cells'_order": false, "rates": {"about": "log₁₀ of the rate a second of such a move, from each method's mean barrier, with an assumed prefactor of 10¹³ a second, no field, and the film and the charge unchanged. An error of 0.2 eV is 1.5 powers of ten at 400 °C.", "100 °C": {"r²SCAN": -49.1, "r²SCAN+rVV10": -49.1, "PBEsol": -45.3, "HSE06": -48.7, "DD-PBE0": -48.7, "r²SCAN's_slowest_and_fastest_cells": [-50.8, -47.2]}, "400 °C": {"r²SCAN": -21.4, "r²SCAN+rVV10": -21.4, "PBEsol": -19.3, "HSE06": -21.2, "DD-PBE0": -21.2, "r²SCAN's_slowest_and_fastest_cells": [-22.4, -20.4]}}, "by_cell": {"cell 1": {"search": "6 paths that a learned potential proposed, 276 pulls and 15 bands met 79 sites and 20 converged saddles, in 8,362 force calls, of which the last 4,642 gained little or nothing.", "barrier_eV": {"r²SCAN": 4.73, "r²SCAN+rVV10": 4.68, "PBEsol": 4.28, "HSE06": 4.76, "DD-PBE0": 4.73}, "r²SCAN": {"lowest_site": {"film's_bonds_changed": {"broken": {"Al–N": 4}, "made": {"Al–N": 5}}, "neighbours_Å": "N 2.08, N 2.17, Al 2.62, Al 2.96", "guest's_Bader_charge_e": 0.42, "cell's_moment_μB": 1.0, "guest's_Hirshfeld_moment_μB": 0.41, "highest_filled_level": {"over_the_film's_valence_edge_eV": 0.76, "share_on_the_guest": 0.37}, "lowest_empty_level": {"over_the_film's_valence_edge_eV": 1.89, "share_on_the_guest": 0.37}, "film's_strain_energy_eV": 3.68, "atoms_within_3.6_Å_of_the_guest_xyz": "N 1.77 -0.87 0.66; N -1.60 -0.24 1.45; Al 0.02 2.50 -0.78; Al -2.51 -1.39 0.26; Al 0.57 -0.92 -2.76; Al 1.66 -0.48 2.43; N -1.36 -2.89 0.18; N -2.83 -0.53 -1.40; N -1.76 2.47 -1.20; Al 2.18 -2.41 -0.38; Al -2.18 0.99 -2.23; N 0.37 -1.80 2.83; N 1.12 -2.54 -1.94; N -0.79 0.29 -3.35; Al 3.45 -0.14 0.26; Al 0.06 -3.15 1.52; N 0.66 3.43 0.64; Al -1.24 -0.99 3.18; Al -2.39 1.15 2.43"}, "highest_top": {"distance_from_the_lowest_site_Å": 6.6, "film's_bonds_changed_since_then": {"broken": {"Al–N": 8}, "made": {"Al–N": 5}}, "neighbours_Å": "N 2.08, N 2.15, N 2.41, Al 2.53, Al 3.05, Al 3.14", "guest's_Bader_charge_e": 0.91, "cell's_moment_μB": 1.0, "guest's_Hirshfeld_moment_μB": 0.01, "lowest_empty_level": {"over_the_film's_valence_edge_eV": 2.33, "share_on_the_guest": 0.24}, "film's_strain_energy_eV": 6.04, "atoms_within_3.6_Å_of_the_guest_xyz": "N 1.16 0.84 1.50; N -2.05 0.52 0.38; N 1.78 0.96 -1.32; Al -1.38 -1.89 -0.94; Al 1.45 2.13 0.09; Al 1.74 -0.97 1.88; N 0.24 -2.48 -1.55; N -0.17 2.98 -0.17; Al -1.87 2.34 0.45; Al 0.15 -1.02 -2.87; N 2.64 -1.50 0.33; N -1.77 -0.81 -2.37; Al -2.68 0.49 -1.40; Al -0.14 1.30 2.82; Al 1.34 -2.84 -0.08; N 0.63 -2.63 1.67; Al 3.07 -0.26 -0.87; Al -2.54 -0.29 2.02; N -1.02 -0.34 3.23"}, "hops": [{"top_eV": 3.35, "neighbours_at_the_top_Å": "N 2.29, N 2.46, N 2.48, Al 2.54, N 2.59, Al 2.62, Al 2.66, Al 2.70", "next_site_eV": 2.83, "neighbours_there_Å": "N 2.04, N 2.17, Al 2.50, Al 2.88, Al 2.91", "guest_moves_Å": 1.8, "film's_largest_move_Å": 1.8}, {"top_eV": 4.68, "neighbours_at_the_top_Å": "N 1.97, N 2.21, N 2.28, Al 2.47, Al 2.72, Al 2.89", "next_site_eV": 3.76, "neighbours_there_Å": "N 2.07, N 2.25, N 2.50, Al 2.56, Al 2.57, Al 2.58, N 2.67", "guest_moves_Å": 1.6, "film's_largest_move_Å": 1.5, "lesser_sites_passed": 2}, {"top_eV": 4.21, "neighbours_at_the_top_Å": "N 2.14, N 2.29, Al 2.54, Al 2.55, N 2.66, Al 2.80", "next_site_eV": 3.91, "neighbours_there_Å": "N 2.08, N 2.08, N 2.19, Al 2.62, N 2.70", "guest_moves_Å": 1.7, "film's_largest_move_Å": 1.3, "lesser_sites_passed": 1}, {"top_eV": 4.09, "neighbours_at_the_top_Å": "N 2.10, N 2.13, N 2.13, N 2.67, Al 2.73, Al 2.78", "next_site_eV": 3.9, "neighbours_there_Å": "N 2.08, N 2.20, N 2.23, Al 2.57, N 2.63", "guest_moves_Å": 0.9, "film's_largest_move_Å": 0.8}, {"top_eV": 4.73, "neighbours_at_the_top_Å": "N 2.08, N 2.15, N 2.41, Al 2.53, Al 3.05, Al 3.14", "next_site_eV": 2.28, "neighbours_there_Å": "N 2.17, N 2.20, N 2.34, Al 2.53, Al 2.59", "guest_moves_Å": 3.4, "film's_largest_move_Å": 1.5, "lesser_sites_passed": 2}, {"top_eV": 3.18, "top_is": "the highest point of a pull or a band, as no saddle converged", "neighbours_at_the_top_Å": "N 2.38, Al 2.43, N 2.47, N 2.50, Al 2.59, Al 2.83", "next_site_eV": 2.36, "neighbours_there_Å": "N 2.18, N 2.35, Al 2.45, N 2.55, Al 2.63, N 2.64, Al 3.17", "guest_moves_Å": 2.2, "film's_largest_move_Å": 1.2, "lesser_sites_passed": 1}], "film's_bonds_changed_at_the_end": {"broken": {"Al–N": 6}, "made": {"Al–N": 5}}, "lasting_change_in_the_film_eV": -0.95}}, "cell 2": {"search": "5 paths that a learned potential proposed, 258 pulls and 13 bands met 92 sites and 30 converged saddles, in 8,773 force calls, of which the last 4,618 gained little or nothing.", "barrier_eV": {"r²SCAN": 4.6, "r²SCAN+rVV10": 4.66, "PBEsol": 4.45, "HSE06": 4.5, "DD-PBE0": 4.53}, "r²SCAN": {"lowest_site": {"film's_bonds_changed": {"broken": {"Al–N": 8}, "made": {"Al–N": 7}}, "neighbours_Å": "N 2.11, N 2.25, N 2.63, Al 2.68, Al 2.89", "guest's_Bader_charge_e": 0.55, "cell's_moment_μB": 1.0, "guest's_Hirshfeld_moment_μB": 0.26, "highest_filled_level": {"over_the_film's_valence_edge_eV": 0.79, "share_on_the_guest": 0.23}, "lowest_empty_level": {"over_the_film's_valence_edge_eV": 1.85, "share_on_the_guest": 0.26}, "film's_strain_energy_eV": 2.28, "atoms_within_3.6_Å_of_the_guest_xyz": "N 0.83 -1.52 1.21; N 1.17 -0.64 -1.81; N 2.51 0.60 0.48; Al -1.54 -2.10 -0.63; Al -0.33 -0.36 -2.84; N -1.00 1.36 -2.34; Al 1.40 1.78 1.80; Al 2.42 0.72 -1.42; Al 2.66 -1.19 0.97; Al 0.51 -0.86 2.93; N -2.78 -1.48 0.59; Al -0.03 2.86 -1.67; N -1.67 -1.66 -2.45; N -1.31 -0.31 3.15; N -0.41 2.60 2.21; N 1.79 2.54 -1.57; Al 1.94 -2.39 -1.66; N -2.94 1.62 1.12; Al -1.82 1.43 2.74"}, "highest_top": {"distance_from_the_lowest_site_Å": 2.9, "film's_bonds_changed_since_then": {"broken": {"Al–N": 11}, "made": {"Al–N": 11}}, "neighbours_Å": "N 2.08, N 2.21, N 2.56, Al 2.66, Al 3.18", "guest's_Bader_charge_e": 1.03, "cell's_moment_μB": 1.0, "guest's_Hirshfeld_moment_μB": 0.02, "film's_strain_energy_eV": 5.5, "atoms_within_3.6_Å_of_the_guest_xyz": "N -0.48 -1.67 -1.14; N 0.55 1.94 -0.90; N 0.43 1.37 2.12; Al 0.28 -0.42 2.61; Al -0.97 -2.50 0.48; Al 0.33 2.64 0.82; Al 2.18 1.09 -1.41; N -2.17 1.00 -1.55; Al -1.73 -0.68 -2.22; N 2.84 0.50 0.37; N -2.70 -1.29 0.65; Al 0.72 -1.65 -2.52; N -0.67 -2.02 2.30; Al -3.15 0.40 0.07; N 2.35 -0.63 -2.07; Al -0.90 2.33 -1.99; Al 2.30 1.46 1.87; N 1.94 -1.32 2.62"}, "hops": [{"top_eV": 2.58, "neighbours_at_the_top_Å": "N 2.12, N 2.26, N 2.66, Al 2.68, Al 2.71", "next_site_eV": 1.93, "neighbours_there_Å": "N 2.12, N 2.22, Al 2.66, Al 2.67, N 2.68", "guest_moves_Å": 1.7, "film's_largest_move_Å": 2.7, "lesser_sites_passed": 4}, {"top_eV": 3.77, "neighbours_at_the_top_Å": "N 2.08, N 2.14, Al 2.50, N 2.56, Al 3.03", "next_site_eV": 1.39, "neighbours_there_Å": "N 2.12, N 2.17, N 2.17, Al 2.63", "guest_moves_Å": 0.9, "film's_largest_move_Å": 2.1, "lesser_sites_passed": 2}, {"top_eV": 4.6, "neighbours_at_the_top_Å": "N 2.08, N 2.21, N 2.56, Al 2.66, Al 3.18", "next_site_eV": 2.53, "neighbours_there_Å": "N 2.11, N 2.53, N 2.54, Al 2.60, Al 2.88", "guest_moves_Å": 2.7, "film's_largest_move_Å": 1.7, "lesser_sites_passed": 3}, {"top_eV": 4.23, "neighbours_at_the_top_Å": "N 2.35, N 2.37, N 2.64, Al 2.65, Al 2.71, Al 3.02", "next_site_eV": 3.43, "neighbours_there_Å": "N 2.35, N 2.36, N 2.42, Al 2.63, Al 2.77, Al 2.78", "guest_moves_Å": 2.8, "film's_largest_move_Å": 1.9, "lesser_sites_passed": 3}, {"top_eV": 4.36, "neighbours_at_the_top_Å": "N 2.15, N 2.19, Al 2.54, Al 2.58, Al 2.69, Al 2.88", "next_site_eV": 1.71, "neighbours_there_Å": "N 2.18, N 2.44, Al 2.53, Al 2.56, Al 2.67, Al 2.98", "guest_moves_Å": 4.7, "film's_largest_move_Å": 1.6, "lesser_sites_passed": 1}, {"top_eV": 4.44, "neighbours_at_the_top_Å": "N 2.06, Al 2.44, N 2.47", "next_site_eV": 2.5, "neighbours_there_Å": "N 2.15, N 2.19, Al 2.81, Al 2.87, Al 3.18", "guest_moves_Å": 3.3, "film's_largest_move_Å": 2.2}], "film's_bonds_changed_at_the_end": {"broken": {"Al–N": 11}, "made": {"Al–N": 12}}, "lasting_change_in_the_film_eV": 0.78}}, "cell 3": {"search": "8 paths that a learned potential proposed, 253 pulls and 16 bands met 118 sites and 37 converged saddles, in 10,987 force calls, of which the last 4,896 gained little or nothing.", "barrier_eV": {"r²SCAN": 4.46, "r²SCAN+rVV10": 4.46, "PBEsol": 4.23, "HSE06": 4.45, "DD-PBE0": 4.45}, "r²SCAN": {"lowest_site": {"film's_bonds_changed": {"broken": {"Al–N": 3}, "made": {"Al–N": 2}}, "neighbours_Å": "N 2.17, N 2.22, N 2.35, Al 2.61, Al 2.94", "guest's_Bader_charge_e": 0.36, "cell's_moment_μB": 1.0, "guest's_Hirshfeld_moment_μB": 0.34, "highest_filled_level": {"over_the_film's_valence_edge_eV": 0.34, "share_on_the_guest": 0.31}, "lowest_empty_level": {"over_the_film's_valence_edge_eV": 1.37, "share_on_the_guest": 0.32}, "film's_strain_energy_eV": 3.3, "atoms_within_3.6_Å_of_the_guest_xyz": "N -0.80 2.00 0.22; N 1.47 -1.46 -0.80; N 0.21 1.01 -2.11; Al -1.56 -1.59 -1.35; Al 1.35 -0.42 -2.42; Al 0.30 2.65 -1.22; Al -2.00 -1.59 1.45; Al 0.39 -2.92 -0.19; Al 0.24 2.47 1.65; N -0.38 -2.70 1.47; Al -2.51 1.54 0.95; Al 2.99 -1.29 0.35; N -2.41 0.09 2.26; N 1.96 1.90 1.97; Al 1.78 0.29 2.87; Al -1.45 1.01 -2.89; N -2.99 -1.78 -0.14; N 0.23 -0.52 3.48; N -2.34 -0.56 -2.58; N 2.54 -1.26 2.20"}, "highest_top": {"distance_from_the_lowest_site_Å": 4.2, "film's_bonds_changed_since_then": {"broken": {"Al–N": 5}, "made": {"Al–N": 4}}, "neighbours_Å": "N 2.01, N 2.06, Al 2.60, Al 2.61, N 2.65, Al 2.88", "guest's_Bader_charge_e": 0.29, "cell's_moment_μB": 1.0, "guest's_Hirshfeld_moment_μB": 0.27, "highest_filled_level": {"over_the_film's_valence_edge_eV": 0.75, "share_on_the_guest": 0.24}, "lowest_empty_level": {"over_the_film's_valence_edge_eV": 1.65, "share_on_the_guest": 0.24}, "film's_strain_energy_eV": 7.4, "atoms_within_3.6_Å_of_the_guest_xyz": "N 0.95 1.66 -0.62; N 1.09 -1.30 1.18; Al -0.59 -1.57 1.97; Al -1.93 1.61 -0.68; Al 1.10 -1.66 -1.68; N -1.97 -1.69 0.53; Al -1.94 -1.38 -1.61; N -0.94 0.13 2.74; Al 2.68 1.09 -0.85; N 2.13 -0.18 -2.30; N -2.49 0.42 -1.97; Al 1.24 1.61 -2.53; Al 0.75 3.16 0.38; Al -1.74 1.76 2.14; N -0.46 -1.92 -2.69; Al 2.68 -0.74 1.84; N -2.97 1.40 0.81; Al -3.30 -0.44 1.01"}, "hops": [{"top_eV": 4.32, "neighbours_at_the_top_Å": "N 2.08, N 2.09, N 2.28, Al 2.41", "next_site_eV": 3.33, "neighbours_there_Å": "N 2.08, N 2.10, N 2.16, Al 2.74", "guest_moves_Å": 2.9, "film's_largest_move_Å": 2.3, "lesser_sites_passed": 1}, {"top_eV": 3.76, "neighbours_at_the_top_Å": "N 2.12, N 2.15, N 2.17, N 2.61, Al 2.83", "next_site_eV": 3.24, "neighbours_there_Å": "N 2.11, N 2.12, N 2.16, N 2.59, Al 2.84", "guest_moves_Å": 0.1, "film's_largest_move_Å": 1.1}, {"top_eV": 4.46, "neighbours_at_the_top_Å": "N 2.01, N 2.06, Al 2.60, Al 2.61, N 2.65, Al 2.88", "next_site_eV": 2.43, "neighbours_there_Å": "N 2.07, N 2.13, Al 2.47, Al 2.87", "guest_moves_Å": 2.7, "film's_largest_move_Å": 2.3, "lesser_sites_passed": 6}, {"top_eV": 4.14, "neighbours_at_the_top_Å": "N 2.08, N 2.12, Al 2.51, Al 2.54, Al 2.65, Al 2.69, Al 3.18", "next_site_eV": 0.96, "neighbours_there_Å": "N 2.13, N 2.14, Al 2.83, Al 2.87, Al 2.93, Al 3.19", "guest_moves_Å": 3.8, "film's_largest_move_Å": 1.8, "lesser_sites_passed": 1}, {"top_eV": 4.35, "neighbours_at_the_top_Å": "N 2.04, N 2.15, Al 2.65", "next_site_eV": 0.28, "neighbours_there_Å": "N 2.18, N 2.45, Al 2.84, Al 3.02, Al 3.03, Al 3.06, Al 3.19", "guest_moves_Å": 4.0, "film's_largest_move_Å": 1.8, "lesser_sites_passed": 3}, {"top_eV": 3.29, "neighbours_at_the_top_Å": "N 2.20, N 2.21, Al 2.70, Al 2.75, Al 2.87", "next_site_eV": 2.93, "neighbours_there_Å": "N 2.18, N 2.41, Al 2.58, Al 2.66, Al 2.87", "guest_moves_Å": 5.2, "film's_largest_move_Å": 1.8, "lesser_sites_passed": 2}], "film's_bonds_changed_at_the_end": {"broken": {"Al–N": 7}, "made": {"Al–N": 8}}, "lasting_change_in_the_film_eV": 0.21}}}, "doubts": ["Some of these results are doubtful; see the notes after them."], "notes_on_the_results": {"doubts": ["At the highest top in cell 1, in r²SCAN, r²SCAN+rVV10 and PBEsol, an electron lies in the film, away from the guest.", "At the highest top in cell 1, in HSE06 and DD-PBE0, much of the spin lies in the film, away from the guest.", "At the highest top in cell 2, in r²SCAN, r²SCAN+rVV10, PBEsol, HSE06 and DD-PBE0, much of the spin lies in the film, away from the guest."]}, "run_times": ["further relaxations at one charge, in r²SCAN at the searches' cutoff, in our DFT code, 3 runs (109 atoms): 605 to 1,022 s each on 16 vCPUs (AMD EPYC 9755, Intel Xeon 6975P-C).", "a stretch of the search for hops, in r²SCAN at the searches' cutoff, in our DFT code, 3 runs (109 atoms): 7,871 to 8,407 s each on 16 vCPUs (Intel Xeon).", "a stretch of the search for hops, in r²SCAN at the searches' cutoff, in our DFT code, 6 runs (109 atoms): 89 to 963 s each on one H100.", "searches for saddles and their ends with a learned potential, and not DFT, 6 runs (109 atoms): 455 to 730 s each on one shared H100.", "saddles from proposed paths, in r²SCAN at the searches' cutoff, in our DFT code, 3 runs (109 atoms): 111 to 297 s each on one H100.", "single points in r²SCAN, with the search for lower states, in our DFT code, 12 runs (108 to 109 atoms): 56 to 1,116 s each on 8 vCPUs (AMD EPYC, Intel Xeon).", "single points in r²SCAN, then r²SCAN+rVV10, then PBEsol, with the search for lower states, in our DFT code, 9 runs (109 atoms): 116 to 575 s each on 8 vCPUs (AMD EPYC, Intel Xeon).", "single points in HSE06, then DD-PBE0, with the search for lower states, in our DFT code, 9 runs (109 atoms): 20 to 46 s each on one H100.", "relaxations of the film with the guest taken out, in r²SCAN at the searches' cutoff, in our DFT code, 3 runs (108 atoms): 400 to 567 s each on 4 vCPUs (Intel Xeon).", "bands that could complete a lower chain, in r²SCAN at the searches' cutoff, in our DFT code (109 atoms): 65 s on one H100."]}